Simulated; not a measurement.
{"film": "amorphous InGaZnO₄", "defect": "one added H", "method": "Plane-wave PAW DFT in VASP 6.6.1, with the potentials In_d, Ga_d_GW, Zn, O and H, at 450 eV, in a periodic amorphous cell of about 72 metal atoms, made self-consistent at the one k-point (¼, ¼, ¼). Each run begins with a rough one in PBEsol, which in a charged cell gives a BRMIX warning, as it starts from neutral atoms. Every run is a single point at a structure that r²SCAN relaxed in our DFT code, in a cell that a learned potential had quenched. A defect's structure is a minimum from a search about one site. It needn't be the lowest there, nor its charge the stable one. The cell has one defect for about 100 O, and a uniform background cancels any charge. Its O are matched to the perfect film's by the least movement, which also names any vacant site, and a distance from the defect is from the nearest of that site and its H. r²SCAN and LAK are meta-GGAs, and HSE06 is a screened hybrid. A shift is a core electron's binding energy, as XPS sees it, less its element's mean in the perfect cell. An initial-state shift has no hole, and is that of the depth of r²SCAN's 1s level, for the metals too. A shift with the hole comes from the cost in total energy of taking an electron from one atom's O 1s, In 3d, Ga 2p or Zn 2p shell and out of the cell, while the valence electrons relax, without spin, and the atoms and the other core electrons are held. That cost less the 1s level's depth is set against its mean over eight O, or two atoms of that metal, drawn at random from the perfect cell, and the difference is added to the initial-state shift. A defect's cell is aligned with the perfect one on the levels of the half of the atoms that lie furthest from the defect. The atoms described are any hydroxyl's O, the nearest metal to any H on metal and, where electrons are trapped, the nearby metal or pair of metals whose spheres gain most s electrons in r²SCAN. Beside an H, those must also match the metals that hold the electrons in our DFT code. If that leaves no O or no metal, the most changed one is added, which is that within 4 Å whose 1s level the defect moves most, up or down. In, Ga and Zn count as bonded to O within 2.65, 2.35 and 2.5 Å, and to H within 2.45, 2.2 and 2.25, and H to O within 1.3.", "film's_making": "The film is modelled by 8 cubic, periodic and stoichiometric cells of 168 atoms, with no surface and no hydrogen of their own. A learned potential cooled each from a melt, at 10 K/ps from 1,900 to 700 K, at no pressure. r²SCAN relaxed the cells to zero pressure, though a cube keeps a shear stress of about 1 GPa, and aged them: it put a vacancy (neutral, and +2) or a proton at each O, or a hydride beside each metal atom, relaxed, undid that and relaxed again, and kept any form that was over 0.04 eV lower with no O–O or metal–metal bond. A wider search can still find lower ones. A sputtered or ALD film isn't made so, and its structure may differ.", "known_errors": "An initial-state shift can have the wrong sign beside a defect: in our first 450 or so defects, r²SCAN's hole added 0.4 to 1.0 eV at a hydroxyl, and took 0.3 to 1.0 eV from a metal with trapped electrons, 0.2 ± 0.1 from a hydride's metal and 0.1 ± 0.2 from an O beside a vacancy. Beside a charged defect that was alone, with no free carriers, the shifts would be roughly 0.2 eV higher for each positive charge and lower for each negative one, which can be 100% of them, and that isn't added. The few drawn atoms leave the zero of the shifts with a hole unsure by about 0.04 eV, or 8% of a shift of 0.5 eV. In five defects' cells, a cutoff of 600 eV or four k-points moved r²SCAN's shifts by at most 0.01 eV, or 2% of their mean size. Between gases, such shifts were within about 5% of those of PySCF with all electrons, though each metal had only two or three gases. No larger cell was tried, and no second code has repeated a film.", "lab_check": "Against hydroxyls' measured O 1s shifts in eight crystalline hydroxides and oxyhydroxides, r²SCAN's were 14% (0.16 eV) off on average, mostly too small, which passes our bar of 25%. LAK's and HSE06's were 12% off. In amorphous InGaZnO₄, ZnGa₂O₄ and ZnAl₂O₄, seven separations of O 1s from a metal's line, less the same in that metal's own oxide, were 92% (0.23 eV) off in r²SCAN, which misses that bar, though the sources themselves scatter by 0.1 to 0.3 eV. The shifts of metal–metal bonds in GaSe and InSe had the right sign and were 33% too small, but are too few for a test. No shift at a vacancy or a hydride was checked.", "series": "XPS shifts: added H atoms in amorphous InGaZnO₄", "cell": {"name": "cell 5, site 92", "atoms_with_no_defect": "In24 Ga24 Zn24 O96", "side_Å": 12.84, "film's_density_g/cm³": 5.84}, "charge": "−1", "hydrogen_is": "a hydroxyl", "atoms_within_4_Å_of_the_defect_or_described_below,_by_their_numbers_in_this_cell,_xyz_in_Å": "H 168: 0.00 0.00 0.00; O 155: -0.73 0.38 -0.52; O 140: 1.42 -1.48 0.20; O 146: 0.35 1.18 2.02; Ga 47: -0.21 0.24 -2.36; Zn 65: 0.13 -2.32 1.33; In 12: -2.66 -0.27 0.36; O 143: -1.47 -1.45 1.86; Ga 24: -0.68 2.58 1.19; O 114: 1.41 1.05 -2.37; Ga 39: 2.96 -0.40 0.34; O 118: -0.24 -1.63 -2.63; O 135: -2.31 1.38 1.64; O 86: 2.83 1.44 0.28; In 1: -1.14 0.21 3.14; In 6: 1.95 2.78 -1.04; O 92: -2.93 -1.77 -1.12; O 147: -1.61 1.25 -3.02; O 124: -1.70 3.38 -0.29; O 152: 0.80 3.69 0.61; Ga 32: -1.83 -2.56 -2.35; In 11: 2.20 1.31 2.98; O 79: 3.19 -0.46 2.27; In 21: 4.92 -1.15 -1.33", "about_this_form": ["A wider search in r²SCAN has since found a lower form at this site and charge.", "Its H is bonded as at charge +1, and metals nearby trap the two further electrons. Except in Ga-rich films with no In, such forms nearly always lie over their site's form at +1 in HSE06, even with the Fermi level at the conduction edge.", "The film doesn't go back once this defect is undone, so its changes include a lasting rearrangement."], "atoms": [{"line": "O 1s of atom 155", "is": "a hydroxyl's O", "neighbours_(and_how_many_O_each_metal_has)": "Ga at 1.92 Å (4 O), In at 2.22 Å (6 O); H at 0.975 Å", "from_the_defect_Å": 0.97, "in_the_perfect_film": "Ga at 1.89 Å (4 O), Ga at 1.90 Å (4 O), In at 2.28 Å (6 O)", "moved_from_there_Å": 0.25, "initial-state_shift_in_r²SCAN_eV": 0.84, "of_which_the_change_from_the_perfect_film_eV": 0.6, "shift_with_the_hole_eV": {"r²SCAN": 1.52, "LAK": 1.66, "HSE06": 1.54}}, {"line": "Ga 2p of atom 39", "is": "a metal with a share of the trapped electrons", "neighbours": "O at 1.85, 1.88 and 1.94 Å; nearest metal In at 2.69 Å", "from_the_defect_Å": 3.0, "in_the_perfect_film": "O at 1.81, 1.82, 1.89 and 1.92 Å; nearest metal Ga at 3.10 Å", "moved_from_there_Å": 1.93, "s_electrons_gained_in_r²SCAN": 0.1, "initial-state_shift_in_r²SCAN_eV": 0.01, "of_which_the_change_from_the_perfect_film_eV": -0.04, "shift_with_the_hole_eV": {"r²SCAN": -0.53, "LAK": -0.6, "HSE06": -0.58}}, {"line": "In 3d of atom 21", "is": "a metal with a share of the trapped electrons", "neighbours": "O at 2.12, 2.18, 2.19 and 2.27 Å; nearest metal Ga at 2.69 Å", "from_the_defect_Å": 5.23, "in_the_perfect_film": "O at 2.05, 2.08, 2.12, 2.16 and 2.20 Å; nearest metal Zn at 2.96 Å", "moved_from_there_Å": 0.74, "s_electrons_gained_in_r²SCAN": 0.08, "initial-state_shift_in_r²SCAN_eV": 0.03, "of_which_the_change_from_the_perfect_film_eV": 0.21, "shift_with_the_hole_eV": {"r²SCAN": -0.48, "LAK": -0.51, "HSE06": -0.54}}], "other_atoms_within_4_Å": {"columns": "the atom (and its neighbours), its distance from the defect in Å, its initial-state shift in r²SCAN, and the change in that from the perfect film, in eV", "rows": ["O 140 (InGaZn) 2.06 0.09 0.04", "O 146 (In2Ga, was In2Ga2) 2.37 -0.16 -0.78", "Ga 47 (4 O) 2.38 0.08 0.00", "Zn 65 (3 O, was 4 O) 2.68 1.13 0.39", "In 12 (6 O) 2.70 -0.12 0.00", "O 143 (In2GaZn) 2.78 0.90 0.21", "Ga 24 (5 O) 2.92 0.21 -0.22", "O 114 (In2Ga) 2.95 -0.41 0.17", "O 118 (Ga2Zn) 3.10 0.54 0.03", "O 135 (In3Ga) 3.16 0.10 -0.15", "O 86 (InGaZn) 3.19 -0.29 0.06", "In 1 (5 O) 3.35 -0.03 -0.30", "In 6 (6 O) 3.56 -0.15 0.07", "O 92 (In3Ga) 3.60 0.12 -0.07", "O 147 (In2Ga, was In3Ga) 3.64 -0.05 -0.51", "O 124 (In2Ga2) 3.79 0.44 -0.06", "O 152 (InGa2Zn, was InGaZn) 3.83 -0.11 0.12", "Ga 32 (4 O) 3.93 0.32 0.00", "In 11 (5 O) 3.93 0.15 0.04", "O 79 (InGa2, was InGaZn) 3.94 0.26 0.44"]}, "initial-state_shifts_in_r²SCAN_of_the_cell's_95_O_other_than_a_hydroxyl's": {"mean_change_from_the_perfect_film_of_the_12_within_4_Å_eV": -0.04, "greatest_eV": {"here": 0.9, "at_the_same_sites_in_the_perfect_film": 0.68}, "number_over_+0.8_eV": {"here": 1, "at_the_same_sites_in_the_perfect_film": 0}}, "rough_addition_to_the_shifts_beside_the_defect_if_it_were_alone,_with_no_background_or_free_carriers,_as_a_point_charge_in_the_film's_calculated_static_permittivity_eV": -0.2, "mean_seconds_for_one_hole_on_16_vCPUs,_with_the_last_two_starting_from_r²SCAN's_orbitals": {"the start in PBEsol": 252, "r²SCAN": 510, "LAK": 491, "HSE06": 2519}, "run_times": ["r²SCAN ground state, with core levels and field gradients, in VASP, 2 runs (168 to 169 atoms): 502 to 556 s each on 16 vCPUs (AMD EPYC, Intel Xeon).", "single points with a core hole in r²SCAN, then LAK, then HSE06, in VASP, 3 runs (169 atoms): 2,636 to 4,666 s each on 16 vCPUs (AMD EPYC, Intel Xeon).", "LAK ground state, with core levels and field gradients, in VASP (169 atoms): 740 s on 16 vCPUs (Intel Xeon).", "HSE06 ground state, with core levels and field gradients, in VASP (169 atoms): 2,271 s on 16 vCPUs (AMD EPYC)."]}